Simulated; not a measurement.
{"formula": "YFe", "space_group": "Cmcm", "property": "plasma frequency and Fermi velocity", "method": {"name": "r²SCAN", "program": "The DFT code and BoltzTraP2 26.3.1", "known_error": "In our tests on 28 metals, its plasma frequencies missed the measured ones by 13% in the median and were mostly too high, most of all in the magnets Fe and FeSn, at 1.7 and 2.6 times the measured."}, "notes": ["BoltzTraP2 interpolated the bands from 504 irreducible k-points. The sums over the Fermi surface are at 300 K, without spin–orbit coupling. The plasma frequency is Drude's, unscreened. All electrons are taken to have one mean free path λ, which isn't calculated. Correlations that make electrons heavier are left out.", "These are the figures of the magnetic order that is given, and can change much with that order.", "The remaining notes are on the crystal's structure and ground state.", "r²SCAN puts the magnetic metals Cr, Fe and Co too low in energy beside many of their compounds, so one that has been made can seem unstable, most of all where that element is among its competing phases.", "r²SCAN can give a metal moments that are too large, or that the real one lacks, and can choose the wrong order."], "structure": {"cell": {"a": 3.883, "b": 11.034, "c": 4.119}, "sites": [["Y", "4c", 0, 0.1462, 0.25], ["Fe", "4c", 0, 0.4419, 0.25]], "relaxed_in": "r²SCAN", "starting_structure": "a calculated one from the Open Quantum Materials Database"}, "values": {"plasma_frequency_eV": 2.33, "rms_fermi_velocity_1e5_m_per_s": 2.46, "resistivity_times_mean_free_path_1e-16_ohm_m2": 23.7, "lowest_plasma_frequency_eV": 1.96, "highest_plasma_frequency_eV": 2.87, "resistivity_times_mean_free_path_along_best_axis_1e-16_ohm_m2": 15.5, "resistivity_times_mean_free_path_along_worst_axis_1e-16_ohm_m2": 34.8}, "ground_state": {"method": "r²SCAN", "program": "dft", "energy_above_hull_meV_per_atom": 126, "magnetic_order": "antiferromagnetic"}, "notes_on_the_results": {"notes": ["The plasma frequency is 2.87 eV along c, 2.06 along a and 1.96 along b, with a root mean square of 2.33. On their own k-mesh, these sums have 0.76 states per eV and atom at the Fermi level.", "The resistivity times λ is 15.5 × 10⁻¹⁶ Ω m² along c, 29.9 along a and 34.8 along b, with a harmonic mean of 23.7."]}, "run_times": {"this_property": ["r²SCAN single point with band energies, 5 runs (8 atoms, 486 k-points, spin-polarised): from 16 s (bands at 82 k-points) to 40 s (bands at 320 k-points) on 16 vCPUs (Intel Xeon), summing to 2.3 min.", "BoltzTraP2, band interpolation and Boltzmann transport, 3 runs (8 atoms, 16 bands): from 3 s (82 irreducible k-points) to 7 s (504 irreducible k-points) on 4 vCPUs (AMD EPYC), summing to 13 s.", "Together these used 38 vCPU-minutes."]}}